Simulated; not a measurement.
{"material": "Pm-3m ZrRu(100) on Pm-3m YZn(100)", "family": "joints between two conductors", "design": {"substrate": "YZn", "film": "ZrRu", "fit": 1}, "method": "One abrupt interface between two stoichiometric slabs in vacuum, at 0 K, with the film strained to the substrate. Indices are on the axes of each space group's standard setting. Each crystal was relaxed beforehand in r²SCAN+rVV10 in VASP. The learned potential PET-MAD ranked its faces and endings, and with D3 chose the arrangement, and but for magnetic metals and some other magnets set the film's thinning and inner displacements and each slab's far face, which DFT holds as they are. r²SCAN+rVV10 in our DFT code (PAW, 480 eV, dipole correction) relaxed up to 6 Å on each side of the interface, and the same atoms of each slab alone, for up to three pairs of endings. The values are those of the pair with the highest work of separation less the cost of its two cuts, which is the potential's less what the bare slabs gain in DFT.", "check_against_measurements": {"summary": "The works were compared with published values for 30 pairs. The 6 pairs of solid elements, whose values rest on estimated surface energies, were 0.27 J/m² off (root mean square), but the 24 of a metal on a carbide, nitride or boride, mostly measured as liquid drops and then raised by 28% (the median by which the solid metals' calculated surface energies exceed their liquids' measured surface tensions), were 1.3 J/m² too high on average, and their differences hardly beat predicting none (1.15 against 1.26 J/m²). The work functions of 41 faces, nearly all of elements, were 0.31 eV off, and 0.11 eV too low on average. Works between other compounds, and the distance, are unchecked. About a fifth of the library was added after this comparison: most of its magnets, ordered alloys and semimetals, every crystal of over 24 atoms, and those with Pr, Nd or a noble gas.", "properties": {"work of separation": {"bar": "missed, with an error in a change of 1.18 J/m², against a bar of 0.45 and 1.44 for predicting no change", "least_change_taken_as_resolved": "1.45 J/m²"}, "contact potential": {"bar": "missed, with an error in a change of 0.41 eV, against a bar of 0.30 and 0.82 for predicting no change", "least_change_taken_as_resolved": "0.45 eV"}}}, "warnings": ["Nothing tests how far the two crystals would react in time, or whether this interface could be grown. Other faces, endings or oxygen contents can give very different values."], "caution": "Some of these results are doubtful; see the notes after them.", "substrate": {"formula": "YZn", "space_group": "Pm-3m", "lattice_lengths_A": [3.553, 3.553, 3.553], "face": "(100)", "cells_in_the_ending": 1, "outer_planes_before_relaxing": "Zn, Y at 1.8 Å", "on_the_relaxed_bare_face": "each element's outermost atom lies at a depth of 0.0 Å for Zn and 1.4 Å for Y", "bare_work_function_eV": 4.18}, "film": {"formula": "ZrRu", "space_group": "Pm-3m", "lattice_lengths_A": [3.254, 3.254, 3.254], "face": "(100)", "cells_in_the_ending": 1, "outer_planes_before_relaxing": "Ru, Zr at 1.6 Å", "on_the_relaxed_bare_face": "each element's outermost atom lies at a depth of 0.0 Å for Ru and 1.3 Å for Zr", "note": "The lattice lengths are the unstrained crystal's, and the bare levels the strained film's.", "bare_work_function_eV": 3.97}, "fit": "5 cells of ZrRu(100) on 4 of YZn(100), with [02-1] along [010], in 50.5 Å² and 72 atoms; the film is strained by −2.3% and −2.3% in the plane and +1.3% along its normal", "values": {"work_of_separation_J_per_m2": 4.2, "shortest_distance_across_A": 2.47, "contact_potential_eV": -0.22}, "standard_errors": {"work_of_separation_J_per_m2": 0.03, "contact_potential_eV": 0.5, "shortest_distance_across_A": 0.11}, "definitions": {"work_of_separation_J_per_m2": "The energy to part the interface into two relaxed slabs, with the film still strained.", "shortest_distance_across_A": "The shortest distance between an atom of the substrate and one of the film.", "contact_potential_eV": "The film's work function less the substrate's, on the bare faces that join.", "standard_errors": "Rough allowances for tied endings, a field in a slab, charge in r²SCAN's bands or a semimetal's gap on the k-mesh. They aren't statistical, and leave out the method's own error."}, "search": ["the learned potential PET-MAD, with D3's dispersion, relaxed 32 placings of 4 pairs of endings, and has a work of separation of 4.34 J/m² for this one", "YZn ends, before relaxing and in one cell of its face, in Zn, Y at 1.8 Å", "ZrRu ends, before relaxing and in one cell of its face, in Ru, Zr at 1.6 Å"], "other_endings": ["in the same DFT with YZn ending in Y, Zn at 1.8 Å, which ranks 0.11 J/m² behind: contact potential +0.78 eV and work of separation 4.13 J/m², with a bare work function of 3.18 eV for YZn and Ru–Y nearest across (its joined cell's furthest atom, of Y, moved 0.74 Å)", "in the same DFT with ZrRu ending in Zr, Ru at 1.6 Å, which ranks 1.12 J/m² behind: contact potential +0.17 eV and work of separation 3.07 J/m², with a bare work function of 4.35 eV for ZrRu and Zr–Zn nearest across (its joined cell's furthest atom, of Zn, moved 0.71 Å)", "another pair of endings ties with the first, in this ranking or in the potential's alone, so its values could have come first"], "bonding": "shortest distance across 2.47 Å (Ru–Zn, the film's atom first); contacts within 1.17 times their covalent radii and 0.7 Å of both atoms' shortest: Ru–Zn 31.7 per nm² at 2.47–2.85 Å, Zr–Zn 7.9 per nm² at 2.89–2.92 Å, Ru–Y 7.9 per nm² at 3.00–3.04 Å, Zr–Y 2.0 per nm² at 3.51 Å", "structure": {"cell_A": [[7.106, 0.0, 0.0], [0.0, 7.106, 0.0], [0.0, 0.0, 38.4]], "symbols": "Y Zn Y Zn Y Zn Y Zn Y Zn Y Zn Y Zn Y Zn Y Zn Y Zn Y Zn Y Zn Y Zn Y Zn Y Zn Y Zn Zr Ru Zr Ru Zr Ru Zr Ru Zr Ru Zr Ru Zr Ru Zr Ru Zr Ru Zr Ru Zr Ru Zr Ru Zr Ru Zr Ru Zr Ru Zr Ru Zr Ru Zr Ru Zr Ru Zr Ru", "substrate_atoms": 32, "positions_from_the_learned_potential_A": [[7.1, 7.1, 6.56], [1.78, 1.78, 8.19], [7.11, 7.11, 10.04], [1.78, 1.78, 11.79], [0.0, 0.0, 13.57], [1.67, 1.87, 15.32], [0.01, 0.04, 16.94], [1.65, 0.93, 19.02], [7.1, 3.55, 6.56], [1.78, 5.33, 8.19], [7.11, 3.55, 10.04], [1.78, 5.33, 11.79], [0.0, 3.55, 13.57], [1.65, 5.22, 15.35], [7.09, 3.59, 18.34], [2.7, 5.19, 19.04], [3.55, 7.1, 6.56], [5.33, 1.78, 8.19], [3.55, 7.11, 10.04], [5.33, 1.78, 11.79], [3.55, 0.0, 13.57], [5.45, 1.94, 15.39], [3.57, 7.09, 16.94], [4.49, 1.95, 19.01], [3.55, 3.55, 6.56], [5.33, 5.33, 8.19], [3.55, 3.55, 10.04], [5.33, 5.33, 11.79], [3.55, 3.55, 13.57], [5.47, 5.16, 15.41], [3.48, 3.52, 16.95], [5.53, 6.25, 19.04], [2.88, 5.0, 31.84], [2.17, 2.87, 30.21], [2.88, 5.01, 28.51], [2.17, 2.87, 26.86], [2.88, 5.0, 25.2], [2.17, 2.87, 23.59], [2.86, 5.0, 21.9], [2.22, 2.95, 20.32], [4.3, 2.16, 31.84], [3.59, 0.03, 30.21], [4.3, 2.16, 28.51], [3.59, 0.03, 26.86], [4.3, 2.16, 25.2], [3.59, 0.03, 23.61], [4.31, 2.17, 21.89], [3.58, 0.03, 20.44], [0.03, 3.58, 31.84], [6.43, 1.45, 30.21], [0.04, 3.58, 28.51], [6.43, 1.45, 26.86], [0.04, 3.59, 25.18], [6.43, 1.45, 23.59], [0.04, 3.58, 21.8], [6.51, 1.4, 20.33], [1.46, 0.74, 31.84], [0.75, 5.71, 30.21], [1.46, 0.74, 28.51], [0.75, 5.71, 26.86], [1.46, 0.75, 25.2], [0.74, 5.71, 23.59], [1.46, 0.75, 21.9], [0.66, 5.78, 20.32], [5.72, 6.42, 31.84], [5.01, 4.29, 30.21], [5.72, 6.43, 28.51], [5.01, 4.29, 26.86], [5.73, 6.42, 25.2], [5.01, 4.29, 23.59], [5.72, 6.41, 21.9], [4.95, 4.21, 20.32]], "relaxed_positions_A": [[7.1, 7.1, 6.56], [1.78, 1.78, 8.19], [7.11, 7.11, 10.04], [1.78, 1.78, 11.79], [0.0, 0.0, 13.57], [1.67, 1.86, 15.35], [0.01, 0.03, 17.0], [1.66, 0.96, 19.1], [7.1, 3.55, 6.56], [1.78, 5.33, 8.19], [7.11, 3.55, 10.04], [1.78, 5.33, 11.79], [0.0, 3.55, 13.57], [1.67, 5.23, 15.37], [7.1, 3.59, 18.42], [2.66, 5.2, 19.12], [3.55, 7.1, 6.56], [5.33, 1.78, 8.19], [3.55, 7.11, 10.04], [5.33, 1.78, 11.79], [3.55, 0.0, 13.57], [5.43, 1.91, 15.39], [3.57, 7.1, 16.99], [4.51, 1.93, 19.1], [3.55, 3.55, 6.56], [5.33, 5.33, 8.19], [3.55, 3.55, 10.04], [5.33, 5.33, 11.79], [3.55, 3.55, 13.57], [5.45, 5.2, 15.41], [3.51, 3.53, 17.01], [5.51, 6.23, 19.13], [2.87, 5.0, 31.96], [2.16, 2.87, 30.33], [2.88, 5.01, 28.63], [2.16, 2.87, 26.99], [2.87, 5.01, 25.32], [2.16, 2.87, 23.7], [2.85, 5.0, 22.01], [2.21, 2.98, 20.42], [4.29, 2.16, 31.96], [3.58, 0.03, 30.33], [4.3, 2.16, 28.63], [3.58, 0.03, 26.99], [4.3, 2.16, 25.32], [3.58, 0.03, 23.72], [4.31, 2.16, 22.0], [3.58, 0.03, 20.55], [0.03, 3.58, 31.96], [6.42, 1.45, 30.33], [0.03, 3.58, 28.63], [6.43, 1.45, 26.99], [0.03, 3.58, 25.3], [6.43, 1.45, 23.7], [0.03, 3.58, 21.93], [6.54, 1.4, 20.42], [1.45, 0.74, 31.96], [0.74, 5.71, 30.33], [1.46, 0.74, 28.63], [0.74, 5.71, 26.99], [1.45, 0.74, 25.32], [0.74, 5.71, 23.7], [1.45, 0.76, 22.0], [0.63, 5.77, 20.42], [5.71, 6.43, 31.96], [5.0, 4.29, 30.33], [5.72, 6.43, 28.63], [5.01, 4.29, 26.99], [5.71, 6.42, 25.32], [5.0, 4.29, 23.7], [5.72, 6.41, 22.01], [4.95, 4.18, 20.41]], "largest_force_eV_per_A": 0.065}, "notes_on_the_results": {"warnings": ["The joined cell has rearranged, moving an atom of Y in YZn by 1.3 Å, and another search could end elsewhere."]}, "run_times": ["structure search with the learned potential PET-MAD and D3 (72 atoms): 172 s on 16 vCPUs (AMD EPYC).", "r²SCAN+rVV10 relaxation of a slab in our DFT code, 4 runs (32 to 72 atoms): 34 to 136 s each on 16 vCPUs (AMD EPYC).", "r²SCAN+rVV10 single point of a slab in our DFT code, 5 runs (32 to 72 atoms): 37 to 276 s each on 16 vCPUs (AMD EPYC, Intel Xeon).", "r²SCAN+rVV10 relaxation of a slab in our DFT code, 2 runs (72 atoms): 340 to 428 s each on 16 vCPUs (AMD EPYC).", "r²SCAN+rVV10 single point of a slab in our DFT code, 2 runs (72 atoms): 774 to 1,586 s each on 16 vCPUs (AMD EPYC, Intel Xeon).", "r²SCAN+rVV10 relaxation of a slab in our DFT code (32 atoms): 80 s on 16 vCPUs (Intel Xeon)."]}